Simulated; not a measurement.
{"formula": "C16H18ClNO", "space_group": "P-1", "property": "refractive index and optical absorption", "method": {"name": "r²SCAN+rVV10 by independent particles, moved to HSE06's gap, without excitons, local fields, phonons or spin–orbit coupling", "program": "dft", "known_error": "In our tests on three crystals of molecules or rare-gas atoms the refractive index was 6 to 9% too high, partly because their relaxed cells are denser than the measured ones."}, "notes": ["Local fields, which are strong in a molecule or a molecular ion, would lower the index most along its bonds, and can halve the birefringence, though they hardly changed a carbonate's.", "The onsets rest on HSE06's gap, which is too narrow in such crystals, and leave out excitons, which lower a real edge and so take back much of that error, or reverse it. In our two tests, that gap lay 0.3 and 0.4 eV above the measured edge of absorption.", "Coordinates of k are in the reciprocal axes of the conventional cell.", "The remaining notes are on the crystal's structure and ground state.", "In a crystal of molecules, the gap in r²SCAN+rVV10 was typically 35 to 45% narrower than by G₀W₀ in our tests."], "values": {"refractive_index_at_long_wavelengths": 1.76, "electronic_permittivity": 3.09, "refractive_index_at_589_nm": 1.8, "refractive_index_at_589_nm_by_polarisation": {"at 28° from b": 1.6, "at 40° from a": 1.86, "at 47° from c": 1.92}, "birefringence_at_long_wavelengths": 0.271, "birefringence_at_589_nm": 0.32, "abbe_number": 23, "onset_of_direct_absorption_at_1_per_μm_eV": 3.95, "onset_above_band_gap_eV": 0.03, "onset_of_direct_absorption_at_10_per_μm_eV": 4.39, "direct_absorption_at_589_nm_per_μm": 0, "efficiency_of_an_ideal_solar_cell_0.5_μm_thick_by_direct_absorption_percent": 0.0}, "structure": {"cell": {"a": 7.804, "b": 9.264, "c": 9.397, "alpha": 90.12, "beta": 104.21, "gamma": 94.89}, "sites": [["C", "2i", 0.0317, 0.2274, 0.3916], ["C", "2i", 0.0573, 0.1662, 0.1424], ["C", "2i", 0.0689, 0.612, 0.2928], ["C", "2i", 0.0739, 0.6616, 0.4339], ["C", "2i", 0.0759, 0.2728, 0.5419], ["C", "2i", 0.081, 0.3753, 0.8201], ["C", "2i", 0.1374, 0.7369, 0.6688], ["C", "2i", 0.1431, 0.873, 0.8947], ["C", "2i", 0.1437, 0.1583, 0.3075], ["C", "2i", 0.1763, 0.0027, 0.3535], ["C", "2i", 0.2239, 0.2572, 0.6577], ["C", "2i", 0.228, 0.3094, 0.7972], ["C", "2i", 0.2372, 0.7652, 0.8235], ["C", "2i", 0.347, 0.9532, 0.3353], ["C", "2i", 0.3744, 0.6119, 0.5939], ["C", "2i", 0.3874, 0.2968, 0.9222], ["H", "2i", 0.0818, 0.2772, 0.1084], ["H", "2i", 0.0679, 0.9247, 0.2952], ["H", "2i", 0.0824, 0.4156, 0.9288], ["H", "2i", 0.1209, 0.0967, 0.0804], ["H", "2i", 0.1729, 0.9821, 0.8572], ["H", "2i", 0.1968, 0.8744, 1.0138], ["H", "2i", 0.1788, -0.014, 0.4701], ["H", "2i", 0.2443, 0.6635, 0.8838], ["H", "2i", 0.274, 0.2202, 0.3295], ["H", "2i", 0.3343, 0.2015, 0.6401], ["H", "2i", 0.3732, 0.8088, 0.8291], ["H", "2i", 0.3507, 0.2836, 0.0267], ["H", "2i", 0.3621, 0.8364, 0.356], ["H", "2i", 0.36, 0.4973, 0.5634], ["H", "2i", 0.4343, 0.6239, 0.7112], ["H", "2i", 0.4628, 0.6706, 0.5357], ["H", "2i", 0.4813, 0.3933, 0.9333], ["H", "2i", 0.4584, 0.2043, 0.9045], ["O", "2i", 0.4659, 0.0295, 0.3039], ["N", "2i", 0.2028, 0.6696, 0.5642], ["Cl", "2i", 0.2513, 0.5419, 0.2494]], "relaxed_in": "r²SCAN+rVV10", "starting_structure": "a measured one from the Crystallography Open Database"}, "ground_state": {"method": "r²SCAN+rVV10", "program": "dft", "energy_above_hull_meV_per_atom": 181, "magnetic_order": "none"}, "notes_on_the_results": {"notes": ["Every transition is moved up by 0.96 eV, which makes the least direct gap 3.92 eV, as in HSE06. That is also its band gap.", "The transition across r²SCAN+rVV10's least direct gap, at the zone-boundary point k = (−0.5, 0.5, 0.5), is weak: its Kane energy 2|p|²/m is 0.05 eV, as a mean over polarisations. The first transition at that point whose mean Kane energy is 1 eV or more lies 0.57 eV higher.", "Some polarisation reaches 1 per μm at 3.92 eV, and at 4.52 eV all of them do, a spread of 0.60 eV. The first polarisation lies at 30° from c and the last at 23° from b, 85° apart. In between, the strongest absorption falls back to 0.13 per μm, at 4.16 eV.", "Up to 11 eV, the mean ε₂, smoothed by 0.1 eV, has 7 peaks, of which the lowest in energy and the most prominent are 2.6 at 4.5 eV, 4.8 at 5.2 eV, 1.8 at 5.9 eV and 1.8 at 8.3 eV.", "The remaining notes are on the crystal's structure and ground state.", "Its volume ends 8% smaller than in the measured structure from which it began. The calculation leaves out thermal and zero-point expansion."]}, "run_times": {"this_property": ["HSE06 single point with band energies (74 atoms, 18 k-points, bands at 6 k-points): 47 s on 32 vCPUs (Intel Xeon).", "r²SCAN+rVV10 single point with independent-particle optics (74 atoms, 36 k-points, 267 bands, k·p interpolation between the k-points): 97 s on 16 vCPUs (Intel Xeon).", "r²SCAN+rVV10 single point with independent-particle optics (74 atoms, 36 k-points, 1 k-point for the optics, 100 empty bands): 59 s on 16 vCPUs (Intel Xeon).", "Together these used 67 vCPU-minutes."]}}